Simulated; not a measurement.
{"formula": "Cs2CeS2Cl2", "space_group": "I4/mmm", "property": "orbital make-up of the electronic states", "method": {"name": "r²SCAN+rVV10, with Löwdin's projections of the states", "program": "our DFT code", "known_error": "In our tests on 61 crystals, our DFT code and VASP agreed within 0.05 eV on a centre and 1 point on a share nine times in ten, but another choice of orbitals often changes a share by 10 to 60% of itself, and typically moves a centre by 0.1 eV, or by 0.3 for an early metal's d and 0.7 for a metal's p."}, "notes": ["Our DFT code projects the states on free atoms' orbitals, made orthogonal by Löwdin's method, and our own script averages over energy, so counts and shares are approximate.", "A shell's centre is the mean energy of the middle 80% of its filled states, over all its element's atoms, and its marks are the means around their 10% and 90% points. Its count includes its share of the bonds, so a formally empty shell has one too.", "Energies are from the valence-band top, and states are counted down to −12 eV, or −17 for Cs 5p, Ce 5d, S 3p and Cl 3p. A shell may have gaps between its marks, so its centre is a mean and needn't be a level. Weight in a distant band can pull a mark far out, and the centre too.", "The shares of the highest filled and the lowest empty state are means over any states that are degenerate with them. Those within 0.3 eV can differ, since a flatter band nearby can outweigh that state.", "The rest of the states lies in shells that aren't named, such as most elements' outer s, or in no orbital, as between the atoms. Most metals' empty p shells aren't projected on, so their neighbours' counts and shares take in part of that weight.", "The empty d shell of Cs isn't projected on, so the other atoms' shares take in part of that weight.", "The d shell of Ce is wide enough to take in part of the neighbours' states, so its weight in the filled states can be too high.", "These states are calculated without spin–orbit coupling, which would split Ce 4f and Cs 5p."], "caution": "The crystal's structure or ground state is in some doubt; see the notes after the results.", "values": {"filled_shells": {"Cs 5p": {"electrons_per_atom": 6.0, "centre_eV": -7.88, "lower_mark_eV": -8.0, "upper_mark_eV": -7.8}, "Ce 5d": {"electrons_per_atom": 2.1, "centre_eV": null, "lower_mark_eV": null, "upper_mark_eV": -1.5}, "Ce 4f": {"electrons_per_atom": 1.0, "centre_eV": -1.4, "lower_mark_eV": -2.7, "upper_mark_eV": -0.9}, "S 3p": {"electrons_per_atom": 4.6, "centre_eV": -1.65, "lower_mark_eV": -3.0, "upper_mark_eV": -0.9}, "Cl 3p": {"electrons_per_atom": 5.6, "centre_eV": -3.08, "lower_mark_eV": -3.7, "upper_mark_eV": -2.6}}, "shares_within_0.3_eV_of_the_valence_band_top_percent": {"S 3p": 93, "Ce 4f": 6, "the rest": 1}, "shares_within_0.3_eV_of_the_conduction_band_bottom_percent": {"Ce 4f": 96, "S 3p": 1, "Cl 3p": 1, "Ce 5d": 1, "the rest": 1}, "shares_of_the_highest_filled_state_percent": {"S 3p": 99, "the rest": 1}, "shares_of_the_lowest_empty_state_percent": {"Ce 4f": 100}}, "structure": {"cell": {"a": 5.304, "c": 17.392}, "sites": [["Cs", "4e", 0, 0, 0.3585], ["Ce", "2a", 0, 0, 0], ["S", "4c", 0, 0.5, 0], ["Cl", "4e", 0, 0, 0.1589]], "relaxed_in": "r²SCAN+rVV10", "starting_structure": "a calculated one from the Alexandria database"}, "ground_state": {"method": "r²SCAN+rVV10", "program": "our DFT code", "energy_above_hull_meV_per_atom": 79, "magnetic_order": "none"}, "notes_on_the_results": {"notes": ["Part of Ce 5d lies far down, among the s bands, which pull its lower mark down to −12.2 eV, and can pull its centre too, which comes out at −4.04 eV, so neither is given as a value.", "The highest energy at which Cs 5p holds most of the states is −7.71 eV, and the next band begins 3.95 eV above that.", "The remaining notes are on the crystal's structure and ground state.", "At its size, the gap in r²SCAN+rVV10 is typically 20 to 40% too narrow, by our tests, and can be under half the real one."]}, "run_times": {"this_property": ["Our DFT code, r²SCAN+rVV10 single point with density of states (7 atoms, 6×6×6 k-mesh, 11×11×11 k-mesh for the density of states): 27 s on 16 vCPUs (Intel Xeon)."]}}